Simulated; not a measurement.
{"material": "Lu3Pd4", "space_group": "R-3 (148)", "method": "Plane-wave PAW DFT in our DFT code, on a perfect, fully ordered crystal, which may really be disordered, or stable only at another pressure or temperature. The main method, r²SCAN, relaxed it at 0 K within its space group, and searched its primitive cell for a lower electronic or magnetic state. Its Fermi surface is in r²SCAN, PBEsol, LAK (the meta-GGA of Lebeda, Aschebrock and Kümmel), HSE06 and r²SCAN with spin–orbit coupling, all from that structure and any moments, with no further search. Spin–orbit coupling is left out unless it's named. The interpolated bands were cut into sheets at a row of energies, for a thermal mean at 295 K, and Chambers's formula was summed over the electrons' semiclassical orbits on them, without magnetic breakdown. Except in any section on phonons, the scattering isn't calculated. Every state is assumed to have either the same mean free path λ or the same relaxation time, whose size then cancels from the weak-field Hall coefficient. In r²SCAN, PBEsol, LAK, HSE06 and r²SCAN with spin–orbit coupling the sheets are the program's coarser ones, since the run with the usual ones failed. The Hall tensors for assumed scattering in r²SCAN, PBEsol, LAK, HSE06 and r²SCAN with spin–orbit coupling, at 295 K, and any bands' parts of them, come instead from further runs, in which our own code summed the weak-field limit of Chambers's formula over the sheets' triangles, with no orbits. Those sheets were cut at the usual accuracy, though in PBEsol, LAK, HSE06 and r²SCAN with spin–orbit coupling without the program's optional refinement.", "definitions": "The Hall tensor R is that of E = (R B) × J, and is negative for electrons. Its mean is a third of its trace. The Hall density is 1/|eR|, from that mean, and counts the carriers only for a single round pocket. ρλ is the resistivity times an equal path, and its mean is that of the mean conductivity. The Hall mobility is the size of the mean R over the mean resistivity, so in an anisotropic metal it mixes directions. It's left out where the anisotropy is extreme, or puts it above the mobility for every choice of axes. The ballistic conductance is per area of the named plane. x lies along a, y in the plane of a and b, and z at right angles to both.", "tests": "Our tests, as shares of a Hall tensor's largest component (or of 0.5e-10 m³/C, if that is more), for assumed scattering: in the main method, finer meshes and sheets moved about 4,000 metals' tensors at 0 K by a median 0.3%, about one in 100 by over 10%, and the worst by 56%. Our own sum over the triangles stands in for the orbits where the usual sheets failed, where ρλ differs over tenfold between directions, or where the tensors at 0 and 295 K lie very far apart. In PBEsol, VASP with BoltzTraP2 repeated 131 cells of up to 8 atoms within a median 2.5% for equal paths and 5% for equal times, though a tenth were over about 20% off, and the worst 73%. The finer settings moved the mean transverse magnetoresistance at 100 T nm by a median 0.3% of itself and up to 20%, where it's over 0.001%. HSE06's k-mesh is twice as coarse as the others', and neither it nor the phonons' meshes were tested.", "lab_check": "Our Hall coefficients missed their lab check, which was fixed beforehand for equal paths. In 15 nonmagnetic compounds at room temperature, two of them silicides and none an aluminide, the main method's differed from the measured ones by a median 59%, with one sign wrong, and 5 of 14 elements' signs were wrong too. For equal times the compounds' differed by 57%, with no sign wrong. With the phonons' own scattering they differed by 39%, with no sign wrong, in the 14 that gave a value. Most of the measurements are of films or were read off figures, and three doubtful ones were left out. Other studies of three of our worst misses, which we looked for only afterwards, differ from those used by up to tenfold and lie nearer to ours, so these figures may overstate our errors up to twofold.", "series": ["The Lu–Pd system: Hall coefficients", "Crystals in R-3 with 1+1+6 Pd and 6 X in the primitive cell: Hall coefficients"], "doubts": ["Some of these results are doubtful; see the notes after them."], "with_the_phonons'_scattering": "Its phonons weren't calculated, so its stability is unchecked too.", "Hall_coefficient_at_295_K_for_assumed_scattering_1e-10_m3_C": {"r²SCAN": {"equal_mean_free_paths": {"field along a": 2.22, "field along c": 0.613, "mean": 1.69}, "equal_relaxation_times": {"field along a": -1.46, "field along c": -1.44, "mean": -1.45}}, "PBEsol": {"equal_mean_free_paths": {"field along a": 1.8, "field along c": 0.951, "mean": 1.52}, "equal_relaxation_times": {"field along a": -1.88, "field along c": -1.13, "mean": -1.63}}, "LAK": {"equal_mean_free_paths": {"field along a": 2.4, "field along c": 0.574, "mean": 1.79}, "equal_relaxation_times": {"field along a": -1.53, "field along c": -2.06, "mean": -1.71}}, "HSE06": {"equal_mean_free_paths": {"field along a": 2.88, "field along c": 1.12, "mean": 2.29}, "equal_relaxation_times": {"field along a": -1.12, "field along c": -1.71, "mean": -1.31}}, "r²SCAN with spin–orbit coupling": {"equal_mean_free_paths": {"field along a": 2.42, "field along c": 0.537, "mean": 1.79}, "equal_relaxation_times": {"field along a": -1.08, "field along c": -1.48, "mean": -1.21}}}, "its_mean_for_equal_paths": {"sign": "All 5 methods with a value have it positive, though they share that assumption.", "range_across_methods_1e-10_m3_C": 0.77, "as_percent_of_their_mean_size": 42.0, "equal_times_give_the_opposite_sign_in": ["r²SCAN", "PBEsol", "LAK", "HSE06", "r²SCAN with spin–orbit coupling"]}, "by_band_in_r²SCAN_for_equal_paths": {"about": "The bands near the Fermi level, upwards in energy, but for those with next to no part. Two that a screw axis sticks together on a face of the zone count as one.", "bands": [{"percent_of_the_conductivity": 15.1, "part_of_the_mean_Hall_coefficient_1e-10_m3_C": 2.59}, {"percent_of_the_conductivity": 39.5, "part_of_the_mean_Hall_coefficient_1e-10_m3_C": 2.69}, {"percent_of_the_conductivity": 42.8, "part_of_the_mean_Hall_coefficient_1e-10_m3_C": -2.25}, {"percent_of_the_conductivity": 2.3, "part_of_the_mean_Hall_coefficient_1e-10_m3_C": -1.11}, {"percent_of_the_conductivity": 0.3, "part_of_the_mean_Hall_coefficient_1e-10_m3_C": -0.242}]}, "magnetoresistance": {"about": "The rise of the resistivity in a field, in % and to no finer than 0.001, for equal paths. It depends only on the field times the path. A mean is over fields and currents along x, y and z. These values have no lab check.", "transverse_mean": {"r²SCAN": {"100 T nm": 2.6, "1000 T nm": 56.0}, "PBEsol": {"100 T nm": 2.7, "1000 T nm": 57.0}, "LAK": {"100 T nm": 2.5, "1000 T nm": 54.0}, "HSE06": {"100 T nm": 2.4, "1000 T nm": 54.0}, "r²SCAN with spin–orbit coupling": {"100 T nm": 2.4, "1000 T nm": 55.0}}, "longitudinal_mean": {"r²SCAN": {"100 T nm": 1.3, "1000 T nm": 26.0}, "PBEsol": {"100 T nm": 1.3, "1000 T nm": 26.0}, "LAK": {"100 T nm": 1.2, "1000 T nm": 25.0}, "HSE06": {"100 T nm": 1.2, "1000 T nm": 25.0}, "r²SCAN with spin–orbit coupling": {"100 T nm": 1.1, "1000 T nm": 25.0}}, "in_r²SCAN_at_100_T_nm": {"field along x": {"current along x": 1.3, "current along y": 2.4, "current along z": 3.0}, "field along y": {"current along x": 2.4, "current along y": 1.3, "current along z": 3.0}, "field along z": {"current along x": 2.4, "current along y": 2.4, "current along z": 1.3}}}, "Fermi_surface": {"r²SCAN": {"rho_lambda_1e-16_ohm_m2": {"along a": 22.2, "along c": 22.7, "mean": 22.4}, "mean_speed_1e5_m_s": 5.14, "ballistic_conductance_1e15_S_m2": {"(0001)": 0.332, "(10-10)": 0.336, "(11-20)": 0.34, "(10-11)": 0.335}}, "PBEsol": {"rho_lambda_1e-16_ohm_m2": {"along a": 22.4, "along c": 22.1, "mean": 22.3}, "mean_speed_1e5_m_s": 4.89, "ballistic_conductance_1e15_S_m2": {"(0001)": 0.337, "(10-10)": 0.334, "(11-20)": 0.338, "(10-11)": 0.339}}, "LAK": {"rho_lambda_1e-16_ohm_m2": {"along a": 21.8, "along c": 23.7, "mean": 22.4}, "mean_speed_1e5_m_s": 5.2, "ballistic_conductance_1e15_S_m2": {"(0001)": 0.32, "(10-10)": 0.339, "(11-20)": 0.343, "(10-11)": 0.328}}, "HSE06": {"rho_lambda_1e-16_ohm_m2": {"along a": 21.8, "along c": 23.8, "mean": 22.5}, "mean_speed_1e5_m_s": 5.9, "ballistic_conductance_1e15_S_m2": {"(0001)": 0.319, "(10-10)": 0.337, "(11-20)": 0.342, "(10-11)": 0.327}}, "r²SCAN with spin–orbit coupling": {"rho_lambda_1e-16_ohm_m2": {"along a": 22.5, "along c": 22.9, "mean": 22.6}, "mean_speed_1e5_m_s": 4.98, "ballistic_conductance_1e15_S_m2": {"(0001)": 0.328, "(10-10)": 0.331, "(11-20)": 0.336, "(10-11)": 0.331}}}, "at_0_K": {"Hall_coefficient_1e-10_m3_C": {"r²SCAN": {"equal_mean_free_paths": {"field along a": 2.72, "field along c": 1.53, "mean": 2.33}, "equal_relaxation_times": {"field along a": -1.35, "field along c": -1.3, "mean": -1.33}}}, "largest_change_of_a_component_with_finer_meshes_and_sheets_in_r²SCAN": {"equal_mean_free_paths": {"1e-10_m3_C": 0.006, "percent_of_the_largest_component": 0.2}, "equal_relaxation_times": {"1e-10_m3_C": 0.007, "percent_of_the_largest_component": 0.5}}}, "copper_calculated_likewise": {"Hall_coefficient_at_295_K_1e-10_m3_C": {"with_the_phonons'_scattering": {"r²SCAN": -0.399, "PBEsol": -0.389, "RPBE": -0.477}, "equal_mean_free_paths": {"r²SCAN": -0.357, "PBEsol": -0.358, "LAK": -0.35, "HSE06": -0.375}, "equal_relaxation_times": {"r²SCAN": -0.452, "PBEsol": -0.453, "LAK": -0.444, "HSE06": -0.472}}, "transverse_magnetoresistance_at_100_T_nm_percent": {"r²SCAN": 0.027, "PBEsol": 0.027, "LAK": 0.027, "HSE06": 0.028}}, "structure_in_r²SCAN": {"conventional_cell": {"lengths_A": [12.8674, 12.8674, 5.6525], "angles_deg": [90.0, 90.0, 120.0]}, "primitive_vectors_A": [[6.4337, 3.7145, 1.8842], [-6.4337, 3.7145, 1.8842], [0.0, -7.429, 1.8842]], "fractional_sites": [["Lu", 0.2746, 0.4053, 0.0224], ["Lu", 0.0224, 0.2746, 0.4053], ["Lu", 0.4053, 0.0224, 0.2746], ["Lu", 0.7254, 0.5947, 0.9776], ["Lu", 0.9776, 0.7254, 0.5947], ["Lu", 0.5947, 0.9776, 0.7254], ["Pd", 0.0, 0.0, 0.0], ["Pd", 0.5, 0.5, 0.5], ["Pd", 0.77, 0.9357, 0.4543], ["Pd", 0.4543, 0.77, 0.9357], ["Pd", 0.9357, 0.4543, 0.77], ["Pd", 0.23, 0.0643, 0.5457], ["Pd", 0.5457, 0.23, 0.0643], ["Pd", 0.0643, 0.5457, 0.23]]}, "notes_on_the_results": {"doubts": ["In HSE06 the program warned of a possible lower state, with a gap or unpaired spins, though true metals can get that warning too. None was searched for.", "The mean Hall coefficient's sign depends on the scattering: r²SCAN's for equal paths is the opposite of that for equal times, and so may be wrong.", "In r²SCAN its bands' parts of the mean Hall coefficient for equal paths nearly cancel, so unequal scattering could change even its sign."]}, "run_times": ["r²SCAN relaxation of the crystal, with a search for lower electronic states, in our DFT code (14 atoms): 462 s on 32 vCPUs (AMD EPYC).", "r²SCAN Fermi sheets at 295 K, with their orbits in a magnetic field, in our DFT code, in which at least one calculation stopped for want of memory: 944 s on 16 vCPUs (Intel Xeon).", "r²SCAN Fermi sheets at 295 K, with their orbits in a magnetic field, in our DFT code (14 atoms): 353 s on 16 vCPUs (Intel Xeon).", "r²SCAN Fermi sheets at 0 K, with their orbits in a magnetic field, in our DFT code, 2 runs (14 atoms): 183 to 508 s each on 16 vCPUs (AMD EPYC 9755, Intel Xeon).", "PBEsol Fermi sheets at 295 K, with their orbits in a magnetic field, in our DFT code, in which at least one calculation stopped for want of memory: 898 s on 16 vCPUs (Intel Xeon).", "PBEsol Fermi sheets at 295 K, with their orbits in a magnetic field, in our DFT code (14 atoms): 194 s on 16 vCPUs (Intel Xeon).", "LAK Fermi sheets at 295 K, with their orbits in a magnetic field, in our DFT code, in which at least one calculation stopped for want of memory: 403 s on 16 vCPUs (Intel Xeon).", "LAK Fermi sheets at 295 K, with their orbits in a magnetic field, in our DFT code (14 atoms): 97 s on 16 vCPUs (AMD EPYC).", "HSE06 Fermi sheets at 295 K, with their orbits in a magnetic field, in our DFT code, in which at least one calculation stopped for want of memory: 835 s on 16 vCPUs (Intel Xeon).", "HSE06 Fermi sheets at 295 K, with their orbits in a magnetic field, in our DFT code (14 atoms): 879 s on 16 vCPUs (Intel Xeon).", "r²SCAN with spin–orbit coupling Fermi sheets at 295 K, with their orbits in a magnetic field, in our DFT code, in which at least one calculation stopped for want of memory: 839 s on 16 vCPUs (AMD EPYC).", "r²SCAN with spin–orbit coupling Fermi sheets at 295 K, with their orbits in a magnetic field, in our DFT code (14 atoms): 402 s on 16 vCPUs (Intel Xeon).", "r²SCAN Fermi sheets at 295 K, for the sum over their triangles, in our DFT code (14 atoms): 1,805 s on 16 vCPUs (Intel Xeon).", "PBEsol Fermi sheets at 295 K, for the sum over their triangles, in our DFT code (14 atoms): 101 s on 16 vCPUs (AMD EPYC).", "LAK Fermi sheets at 295 K, for the sum over their triangles, in our DFT code (14 atoms): 118 s on 16 vCPUs (AMD EPYC).", "HSE06 Fermi sheets at 295 K, for the sum over their triangles, in our DFT code (14 atoms): 424 s on 16 vCPUs (AMD EPYC).", "r²SCAN with spin–orbit coupling Fermi sheets at 295 K, for the sum over their triangles, in our DFT code (14 atoms): 659 s on 16 vCPUs (AMD EPYC)."]}